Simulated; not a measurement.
{"material": "amorphous B₆₈H₃₂ at 1.469 g/cm³", "nominal_atomic_percent": {"B": 68.0, "H": 32.0}, "how_its_cells_were_made": "Learned potentials (NEPs) cooled 6 melts of about 128 atoms (starting temperature 2000 to 2300 K) at 4.3 to 18 K/ps, at the stated density. Of several coolings of each, the amorphous one of lowest energy was annealed by the learned potential PET-MAD. The amorphous ones were 6 from NEP89. VASP, in r²SCAN+rVV10 without spin, then relaxed each glass's atoms at 0 K. Springs hindered gas molecules from forming while it was hot. The density is an input. So fast a quench leaves far more dangling bonds than a real film has, and the composition may really crystallise or unmix.", "cell": "Number 1 of 5. One cell's values scatter about the glass's.", "atoms_in_the_cell": {"B": 87, "H": 41}, "structure": {"method": "A learned potential's quench, last relaxed in r²SCAN+rVV10 by our DFT code.", "cubic_cell_side_angstrom": 10.353, "positions_angstrom": {"B": [[9.8, 0.31, 1.87], [3.03, 1.65, 3.53], [2.62, 10.35, 5.8], [8.8, 3.57, 6.43], [2.54, 8.47, 8.95], [7.08, 2.54, 3.7], [7.43, 4.01, 5.32], [3.87, 7.19, 6.33], [1.93, 6.57, 3.66], [8.54, 7.79, 8.17], [8.13, 7.96, 6.46], [1.81, 0.44, 4.37], [9.19, 5.18, 7.1], [10.3, 4.29, 5.74], [10.22, 7.58, 8.32], [4.34, 5.53, 1.43], [3.58, 7.41, 3.54], [3.28, 5.61, 5.8], [2.79, 4.2, 5.15], [10.17, 6.07, 6.01], [8.86, 2.63, 3.56], [0.84, 7.38, 2.55], [6.16, 2.15, 2.24], [3.27, 7.14, 8.03], [4.88, 6.43, 0.04], [4.47, 2.04, 6.08], [7.92, 2.5, 2.09], [2.65, 4.46, 6.89], [4.28, 0.31, 5.88], [7.44, 4.43, 7.02], [5.68, 6.83, 1.55], [9.0, 3.86, 4.68], [2.25, 3.38, 3.78], [0.72, 6.04, 9.05], [3.02, 6.37, 0.54], [5.16, 8.0, 2.94], [7.71, 6.38, 7.47], [7.98, 5.36, 4.39], [3.5, 10.29, 4.29], [4.1, 9.29, 0.14], [9.61, 8.68, 7.06], [4.93, 9.41, 1.72], [9.24, 6.09, 8.61], [7.39, 10.23, 3.35], [2.39, 8.0, 2.27], [6.96, 5.6, 5.78], [10.31, 1.78, 2.89], [0.6, 7.53, 6.6], [2.26, 5.57, 8.23], [3.87, 7.65, 9.74], [2.26, 7.98, 6.45], [3.73, 9.08, 3.05], [1.23, 2.0, 4.02], [1.91, 4.88, 3.07], [9.64, 3.17, 1.94], [5.38, 8.13, 0.29], [1.54, 7.2, 7.99], [10.32, 1.8, 1.06], [0.02, 4.67, 2.19], [1.08, 7.81, 9.65], [4.78, 6.29, 2.94], [8.56, 6.41, 5.66], [4.62, 1.28, 4.46], [3.94, 2.93, 4.57], [6.11, 1.13, 3.67], [3.12, 1.25, 6.89], [8.02, 0.41, 1.79], [3.12, 6.08, 2.44], [2.01, 5.14, 9.9], [1.1, 6.33, 0.34], [2.77, 7.01, 5.02], [2.51, 8.13, 0.39], [6.19, 0.33, 2.06], [9.75, 5.39, 4.46], [7.16, 1.56, 0.81], [8.99, 0.84, 0.37], [1.29, 3.31, 5.33], [10.27, 6.4, 1.6], [8.83, 2.6, 0.51], [7.7, 1.12, 4.49], [1.49, 1.48, 5.88], [2.9, 2.87, 6.34], [9.63, 7.81, 5.55], [3.9, 5.69, 7.43], [2.99, 9.48, 1.48], [0.41, 5.88, 3.23], [8.79, 0.93, 3.15]], "H": [[5.3, 5.58, 3.73], [0.53, 1.29, 6.55], [1.06, 9.98, 3.92], [7.98, 8.38, 9.03], [4.87, 5.17, 7.84], [9.79, 9.85, 7.19], [7.59, 9.12, 3.7], [8.96, 2.54, 6.98], [4.78, 3.65, 4.13], [6.69, 6.44, 8.09], [4.18, 10.2, 9.75], [4.43, 4.36, 1.29], [0.02, 9.63, 1.92], [9.84, 8.27, 4.46], [4.89, 7.75, 6.14], [7.18, 8.58, 6.11], [2.99, 1.14, 8.07], [8.66, 3.36, 9.97], [2.19, 9.31, 6.49], [2.25, 0.05, 1.45], [5.09, 9.95, 6.39], [2.53, 9.57, 8.53], [7.93, 1.01, 5.65], [5.99, 8.2, 3.76], [6.84, 4.03, 7.95], [5.26, 2.85, 1.94], [5.38, 2.53, 6.65], [3.19, 1.65, 2.35], [6.58, 1.6, 10.13], [8.74, 5.77, 9.64], [0.05, 8.49, 9.55], [6.51, 3.36, 4.66], [2.02, 4.01, 10.27], [6.83, 6.51, 1.56], [9.14, 6.69, 1.34], [7.53, 5.66, 3.35], [5.48, 5.74, 9.64], [0.98, 1.92, 0.45], [9.02, 0.22, 9.7], [5.94, 6.16, 5.64], [6.36, 8.45, 10.06]]}}, "density": {"method": "It's an input.", "g_per_cm3": 1.47}, "pressure": {"method": "The static pressure at that density, in r²SCAN+rVV10 by our DFT code.", "known_error": "It was within 1.5 GPa of VASP's in 19 films. It depends on the quench, and isn't a prediction of a deposited film's stress.", "gpa": -0.4}, "thermal_conductivity": {"method": "Calculated by the harmonic theory of Allen and Feldman, in r²SCAN+rVV10 without spin, by our plane-wave PAW DFT code. That relaxed the cell's atoms again at its volume, to 0.003 eV/Å, and found its force constants by perturbation theory, at 500 eV and the k-point (¼, ¼, ¼). They were interpolated to 4×4×4 wavevectors, with the long-ranged forces of the Born charges. A mode's diffusivity sums its couplings to the others by the heat flux, and we gave that sum's delta function a Gaussian's standard deviation of 2 meV, which is four spacings of the lower half of the modes. The modes have Bose–Einstein statistics, and the structure is frozen at every temperature. Anharmonicity, the long free paths of sound waves, any electrons' heat and a film's interfaces are left out.", "known_error": "It failed its check, and can read far too low. For 17 films of silicon nitride, silicon and carbon at room temperature, it gave a median 0.7 of the measured value, and 0.4 to 1.0 for eight in ten. It told them apart no better than one constant does. Hydrogenated silicon came out at a third of the measured value, and a bulk diamond-like carbon at under a tenth. Three carbon films read 0.8 to 1.5 at room temperature, and 0.4 to 0.9 at 100 K.", "cautions": ["Some of these results are doubtful; see the notes after them."], "at_300_k_w_per_m_k": 0.473, "along_x_y_and_z_at_300_k_w_per_m_k": [0.461, 0.44, 0.519], "by_temperature_w_per_m_k": {"100 K": 0.196, "150 K": 0.277, "200 K": 0.352, "250 K": 0.418, "300 K": 0.473, "400 K": 0.554, "500 K": 0.605, "600 K": 0.639}, "notes_on_the_results": {"cautions": ["In this cell, halving or doubling the Gaussian changes the value at 100 K by 22%."]}}, "dielectric_response": {"method": "Perturbation theory in r²SCAN+rVV10 by our DFT code, on a shifted 2×2×2 mesh, with the ions' part from the harmonic modes at Γ. One soft mode can dominate that part in a cell.", "known_error": "These weren't checked against measurements, and defect levels in a quenched cell's gap can inflate them. In 16 cells the electronic constant was a median 7% above that of a method in VASP, and the static one 11%.", "electronic_dielectric_constant": 5.92, "static_dielectric_constant": 7.08, "mean_born_charges_e": {"B": 0.1, "H": -0.22}}, "notes_on_the_results": {"remarks": ["At this density 1 of the 6 melts ended with a large hole, or with no network that runs through the cell in all three directions, and is left out."]}, "run_times": ["r²SCAN+rVV10 relaxation, perturbation theory with a field and Allen–Feldman sums in our DFT code (128 atoms): 681 s on 16 vCPUs (AMD EPYC)."]}